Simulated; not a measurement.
{"formula": "KPbDyBr6", "space_group": "P-31c", "property": "relaxed structure and formation energy", "method": {"name": "r²SCAN+rVV10", "program": "Our DFT code, and our DFT code for spin–orbit coupling"}, "notes": ["A learned potential took the relaxation's first steps, and DFT finished it. No distortion of lower symmetry was looked for, except any that an order of spins or orbitals brings, so the crystal may be unstable against one.", "The values with spin–orbit coupling rest on a further run, with no atom moved. All the others leave it out. In our tests on four compounds of Pb, formation energies lay 0.12 eV per atom below measured enthalpies on average without the coupling, and 0.03 below with it.", "The hull is built from a list of measured and predicted phases of these elements, in the same method. Most of those were relaxed by a learned potential and then loosely by DFT, which in a few left the potential's cell as it was.", "Our list of phases has no other structure of this formula, so none was compared.", "Dy is calculated as trivalent, with its 4f electrons held in the core, so their moment and levels are left out. Its PAW file is pslibrary's, regenerated with an added f projector that was set by agreement with VASP.", "The gap in r²SCAN+rVV10 is usually too narrow, but the 4f levels that are left out, above all Pr's and Tb's, can really lie inside a wide gap, and make the real one narrower still.", "With spin–orbit coupling a gap in r²SCAN+rVV10 is usually too narrow, so it needn't be nearer the real one than the gap without."], "values": {"formation_energy_eV_per_atom": -1.735, "energy_above_hull_meV_per_atom": 27, "band_gap_eV": 4.49, "gap_is_direct": false, "least_direct_gap_eV": 4.59, "density_g_per_cm3": 4.49, "volume_Å3_per_atom": 36.53, "magnetic_order_without_4f_moments": "none", "formation_energy_with_spin_orbit_eV_per_atom": -1.701, "band_gap_with_spin_orbit_eV": 3.65, "least_direct_gap_with_spin_orbit_eV": 3.68, "dimensions_of_bonding": 3, "is_polar": false, "nearest_neighbours_Å": {"Dy–Br": 2.79, "Pb–Br": 3.02, "K–Br": 3.24}, "neighbours": {"K": "6 Br at 3.24 Å [KBr₆ octahedron, angles 86 to 94°]", "Pb": "6 Br at 3.02 Å [PbBr₆ octahedron, angles 79 to 94°]", "Dy": "6 Br at 2.79 Å [DyBr₆ octahedron, angles 87 to 94°]", "Br": "1 Dy at 2.79 Å, 1 Pb at 3.02 Å and 1 K at 3.24 Å"}, "lowest_mixture_of_other_formulas": [{"formula": "K2DyBr5", "space_group": "Pnma", "share_of_atoms": 0.444, "formation_energy_eV_per_atom": -2.109, "structure_is_by_analogy": true}, {"formula": "PbBr2", "space_group": "Pnma", "share_of_atoms": 0.333, "formation_energy_eV_per_atom": -1.055, "structure_is_from": "the Materials Project"}, {"formula": "DyBr3", "space_group": "Cmcm", "share_of_atoms": 0.222, "formation_energy_eV_per_atom": -2.128, "structure_is_by_analogy": true}], "energy_above_that_mixture_meV_per_atom": 27}, "structure": {"cell": {"a": 7.532, "c": 13.383}, "sites": [["K", "2b", 0, 0, 0], ["Pb", "2c", "1/3", "2/3", 0.25], ["Dy", "2d", "2/3", "1/3", 0.25], ["Br", "12i", 0.0229, 0.3749, 0.6285]], "relaxed_in": "r²SCAN+rVV10", "before_relaxation": {"source": "a calculated one from the Alexandria database", "space_group": "P-31c", "cell": {"a": 7.627, "c": 14.28}, "sites": [["K", "2b", 0, 0, 0], ["Pb", "2c", "1/3", "2/3", 0.25], ["Dy", "2d", "2/3", "1/3", 0.25], ["Br", "12i", 0.0238, 0.3757, 0.6353]]}}, "notes_on_the_results": {"notes": ["Through its 6 Br, Pb shares edges with 3 Dy. Through its 6 Br, Dy shares edges with 3 Pb. That count leaves out K.", "The formation energy is relative to bcc K, fcc Pb, hcp Dy (with weak ferromagnetic 5d moments in r²SCAN+rVV10; another order or stacking of that metal may lie slightly lower) and solid Br₂.", "Formation energies here have false steps from one lanthanide to the next. The energy above the hull mostly cancels these steps. These calculations overstate the lanthanides' contraction. In our r²SCAN tests against measured cells, insulators' volumes were typically 2% too large with Pr or Nd and 1 to 2% too small with Dy to Tm, against 0.5% too large with Y, La or Lu.", "No moments survive from a start with parallel spins.", "The band gap is indirect, from a point near k = (0.37, −0.19, 0.03) to Γ. The least direct gap lies at a point near k = (0.25, −0.12, 0.05). Here k is in the reciprocal axes of the conventional cell.", "The earlier builds can't add it with PAW files that hold 4f electrons in the core. The two runs' gaps are 3.65 eV with the coupling and 4.49 eV without it, and the gap that is given adds that change to the ground state's own."], "on_the_method": {"known_error": "On compounds with a large volume per atom in our tests, it missed measured formation enthalpies by 0.06 eV per atom and volumes by 1.7% on average. Its competing phases and elements may have used any of our builds. Put on one zero, their energies agreed within 0.13 meV per atom in nine of ten, but about one magnetic run in fifty ended in another state."}}, "run_times": {"relaxation_and_ground_state": ["The learned potential PET-OMat, first guess at the structure, which DFT may not use (18 atoms): 9 s on 4 vCPUs (Intel Xeon).", "Our DFT code, r²SCAN+rVV10 single point (18 atoms, 18 k-points, spin-polarised): 36 s on 4 vCPUs (Intel Xeon).", "Our DFT code, r²SCAN+rVV10 relaxation, 2 runs (18 atoms): 10 s (75 k-points, 2 steps) and 18 s (18 k-points, 7 steps) on 16 vCPUs (Intel Xeon).", "Our DFT code, r²SCAN+rVV10 single point with band energies, 3 runs (18 atoms, 18 k-points): from 11 s (bands at 12 k-points) to 15 s (bands at 29 k-points) on 16 vCPUs (Intel Xeon), summing to 39 s.", "Our DFT code, r²SCAN+rVV10 single point with band energies (18 atoms, 12 k-points, bands at 9 k-points): 11 s on 16 vCPUs (Intel Xeon).", "Our DFT code, r²SCAN+rVV10+SOC single point with band energies (18 atoms, 12 k-points, bands at 9 k-points, with a search for the band edges over many further k-points): 1.8 min on 16 vCPUs (Intel Xeon).", "Together these used 52 vCPU-minutes."]}}